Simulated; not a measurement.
{"material": "amorphous SiO₂/largely crystalline HfO₂ with an oxide layer of 50% Ra and 50% Yb", "family": "dipole layers between amorphous silica and largely crystalline hafnia", "design": {"dopant": "Yb", "codopant": "Ra", "share": 50}, "added_cations_1e14_per_cm2": {"Ra": 3.63, "Yb": 3.63}, "method": "Learned potentials made this structure. NEP89 quenched the two films, and PET-MAD relaxed them, and then, with every mass set to 25 u, melted the middle of the stack at 5000 K, held it at 3200 K for 4.5 ps, cooled it to 1400 K in 9 ps and then to 100 K, and relaxed it. r²SCAN in VASP at 420 eV (PAW, Γ point, dipole correction) then relaxed it for up to 12 steps, towards 0.12 eV/Å. Atoms tagged 0 stayed where the potentials put them, and those tagged 2 moved as one body. A threshold shift is the vacuum step of a blank, which is the same stack with a layer of HfO₂, less this stack's. The learned potential is poor for open 4f shells, so it melted Lu in place of Yb, and only the DFT relaxation tells the two apart. There Yb is trivalent, with its 4f electrons held in the core, so their levels are left out of the gap. Our DFT code has no PAW file of Eu, Gd or Yb with 4f in the core, so VASP calculated these cells. The undoped ones are our DFT code's.", "check_against_measurements": "This method missed its check: for six elements, differences between mean shifts were 0.32 V off, where 0.25 was allowed and predicting no change gives 0.44. That supports a large change's direction, and not its size. The other quantities are unchecked. No measured shift was compared for Ra. No measured shift was compared for Yb.", "limits": "There is no silicon channel, gate metal or fixed charge, and the layer was put at the interface by hand. The potentials have no explicit long-range electrostatics. PET-MAD's energies favour large dipoles more than r²SCAN's do, so it probably exaggerates differences between layers. The slab's free faces can set its gap. The melt's height is fixed by an assumed volume for each oxide, which the added thickness mostly repeats.", "note": "This is one small glass. Its step scatters from glass to glass by 0.6 to 1.2 V, depending on the layer, so only the mean of many is a prediction. A state's shares are of its weight inside VASP's PAW spheres, and another division would give other shares.", "zero_of_the_shifts": "The blank only adds HfO₂ to HfO₂, which should shift nothing, yet its vacuum step lies 0.26 ± 0.05 V from that of the stack with no layer, for an unknown cause. So the zero of these shifts is unsure by about that much, and those from the blank were mostly more negative than the measured ones.", "threshold_shift_of_all_cells_V": {"mean": -0.791, "standard_error": 0.085, "cells": 128, "mean_from_the_stack_with_no_layer": -0.526}, "r2SCAN": {"vacuum_step_hafnia_less_silica_eV": 0.329, "slab_gap_eV": 3.483, "highest_filled_state_shares": {"Si": 0.0, "O": 0.92, "Hf": 0.06, "Yb": 0.01, "Ra": 0.0}, "lowest_empty_state_shares": {"Si": 0.27, "O": 0.55, "Hf": 0.02, "Yb": 0.13, "Ra": 0.02}, "threshold_shift_V": -1.93, "largest_force_left_eV_per_angstrom": 0.631, "dopants": {"Ra": {"effective_coordination_number": 5.89, "oxygen_bond_angstrom": 2.779, "share_of_its_oxygens_on_Si": 0.3, "share_of_its_oxygens_on_Hf": 0.75}, "Yb": {"effective_coordination_number": 4.62, "oxygen_bond_angstrom": 2.127, "share_of_its_oxygens_on_Si": 0.24, "share_of_its_oxygens_on_Hf": 0.71}}, "Si_O_Si_bridges": 45, "oxygens_on_one_Si": 6, "O_O_bonds": 0}, "structure_from_the_learned_potentials": {"cell_angstrom": [10.5, 10.5, 30.0], "elements": "Si Si Si Si O Si O O O O O O O O Si O Si O O O O Si Si O Si O Si Si O Si O Si O O Si O O Si Si O Si O O O Si O Si O O O O O O O O Si O O O Si O O O O O O Si O O O Si O O O O Hf Hf Hf O O Hf O Hf O Hf O O Hf O O Hf Hf O O Hf Hf O O Hf Hf O O O O Hf O O Hf O Hf O O Hf O O O O O O O Hf O O O O Hf Hf O O O O O Hf Hf O O O O O O O O Hf Hf Yb Ra Yb O O O O O Ra O Yb Ra Ra O O O O Yb", "tags": "101101010100101010011001100100000010100100011100110111110010110101011110122222222111122111122121111111221112212121212212111211212211122212122222111111111111111111", "positions_angstrom": [[4.562, 4.228, 15.284], [0.029, 0.477, 6.447], [5.445, 1.236, 11.215], [1.373, 1.036, 10.067], [0.359, 4.674, 5.808], [9.628, 2.766, 11.16], [9.82, 3.483, 7.83], [9.06, 1.53, 12.083], [0.684, 6.24, 8.018], [6.783, 0.597, 11.925], [0.181, 1.954, 5.796], [3.672, 9.9, 8.099], [9.939, 7.816, 10.125], [10.15, 7.222, 5.819], [4.77, 3.756, 9.766], [7.643, 7.976, 5.897], [10.223, 6.372, 9.309], [6.54, 6.491, 7.695], [8.519, 3.264, 5.527], [4.887, 0.027, 10.316], [0.952, 8.694, 12.159], [5.299, 6.483, 8.707], [2.772, 0.63, 7.498], [4.573, 1.853, 12.466], [8.29, 0.154, 11.519], [7.267, 3.893, 7.749], [9.726, 9.904, 8.968], [3.564, 3.22, 12.543], [4.418, 3.445, 8.198], [9.18, 8.419, 6.324], [9.658, 9.838, 5.648], [4.358, 3.107, 6.628], [4.987, 6.878, 5.616], [2.139, 1.494, 8.726], [0.123, 5.478, 12.002], [1.559, 10.446, 6.656], [5.947, 3.381, 15.492], [0.732, 6.16, 6.388], [6.57, 6.749, 6.107], [5.186, 7.995, 9.345], [3.713, 6.039, 6.279], [9.44, 8.628, 7.943], [3.912, 6.239, 7.883], [5.758, 2.535, 10.272], [4.2, 9.275, 9.526], [4.36, 4.248, 13.607], [8.556, 4.02, 8.704], [9.779, 0.637, 7.892], [4.722, 5.794, 15.79], [9.639, 6.738, 12.403], [2.232, 6.563, 5.886], [0.461, 2.3, 10.439], [5.433, 5.261, 9.787], [8.097, 1.824, 15.583], [8.497, 3.204, 10.1], [9.977, 8.182, 11.736], [7.074, 5.351, 5.456], [8.817, 5.601, 9.027], [9.864, 4.001, 12.201], [9.993, 3.36, 6.219], [0.53, 5.534, 10.451], [2.195, 0.581, 11.384], [3.708, 4.437, 5.931], [0.589, 10.123, 9.793], [3.584, 1.677, 6.539], [1.322, 5.493, 13.022], [7.146, 3.866, 6.125], [3.619, 3.758, 10.968], [3.018, 8.761, 10.523], [8.482, 10.36, 9.942], [2.376, 9.499, 11.84], [5.812, 2.971, 5.894], [5.953, 2.544, 18.673], [0.799, 6.606, 24.491], [7.803, 6.606, 24.484], [4.302, 10.487, 23.013], [6.052, 2.652, 24.114], [7.802, 10.489, 23.015], [6.052, 4.122, 22.721], [9.554, 6.651, 22.528], [9.551, 2.651, 24.12], [4.244, 2.539, 20.736], [4.278, 9.697, 18.538], [8.004, 5.588, 20.785], [9.794, 1.076, 16.5], [6.053, 6.65, 22.528], [9.552, 4.122, 22.73], [2.448, 6.524, 20.402], [4.684, 0.256, 16.829], [4.222, 7.704, 19.623], [5.985, 1.36, 20.412], [7.802, 5.237, 23.01], [7.798, 3.799, 24.541], [0.887, 5.283, 20.937], [0.802, 5.239, 23.016], [4.488, 6.775, 17.596], [4.27, 5.431, 20.911], [7.717, 0.366, 20.991], [9.818, 3.998, 20.322], [2.426, 1.465, 20.318], [2.574, 0.098, 18.77], [0.593, 2.706, 16.166], [2.548, 1.402, 22.531], [2.551, 9.375, 22.73], [9.607, 0.926, 20.32], [0.902, 0.119, 20.96], [7.248, 8.119, 20.397], [0.8, 10.489, 23.016], [6.054, 1.399, 22.53], [6.039, 6.57, 20.425], [2.548, 6.653, 22.533], [8.885, 9.305, 12.201], [4.302, 5.238, 23.012], [5.782, 5.523, 18.697], [4.304, 6.604, 24.486], [6.07, 7.998, 17.651], [9.551, 9.374, 22.725], [4.303, 3.797, 24.539], [4.368, 0.058, 20.68], [6.053, 9.371, 22.724], [1.546, 4.086, 17.436], [8.204, 10.253, 17.083], [6.22, 10.439, 18.883], [0.801, 1.357, 24.491], [10.221, 1.047, 18.38], [9.332, 7.532, 20.499], [2.552, 2.651, 24.116], [8.895, 4.338, 14.673], [7.8, 9.048, 24.541], [0.799, 9.049, 24.542], [9.332, 9.401, 19.683], [8.426, 2.664, 20.014], [7.634, 8.975, 18.484], [2.55, 7.902, 24.118], [4.302, 9.046, 24.54], [0.802, 3.799, 24.544], [3.344, 8.318, 17.113], [7.802, 1.356, 24.49], [2.532, 2.858, 18.719], [4.301, 1.355, 24.485], [2.552, 4.124, 22.727], [9.551, 1.402, 22.534], [6.052, 7.9, 24.114], [9.551, 7.9, 24.114], [6.454, 1.263, 17.061], [8.118, 5.12, 17.18], [4.352, 3.87, 19.206], [0.496, 10.321, 15.681], [1.128, 5.421, 15.943], [2.175, 2.876, 13.248], [3.183, 9.434, 13.196], [10.342, 4.472, 18.455], [2.817, 0.878, 15.144], [0.877, 7.707, 20.18], [7.532, 3.03, 14.098], [0.77, 8.807, 17.819], [2.632, 7.178, 14.435], [3.328, 3.611, 16.108], [2.828, 5.624, 18.489], [0.588, 2.552, 20.566], [8.914, 7.228, 18.512], [0.526, 4.028, 14.47]]}, "structure_after_r2SCAN": {"cell_angstrom": [10.5, 10.5, 30.0], "elements": "Si Si Si Si O Si O O O O O O O O Si O Si O O O O Si Si O Si O Si Si O Si O Si O O Si O O Si Si O Si O O O Si O Si O O O O O O O O Si O O O Si O O O O O O Si O O O Si O O O O Hf Hf Hf O O Hf O Hf O Hf O O Hf O O Hf Hf O O Hf Hf O O Hf Hf O O O O Hf O O Hf O Hf O O Hf O O O O O O O Hf O O O O Hf Hf O O O O O Hf Hf O O O O O O O O Hf Hf Yb Ra Yb O O O O O Ra O Yb Ra Ra O O O O Yb", "tags": "101101010100101010011001100100000010100100011100110111110010110101011110122222222111122111122121111111221112212121212212111211212211122212122222111111111111111111", "positions_angstrom": [[5.266, 3.743, 15.013], [0.029, 0.477, 6.447], [5.555, 1.143, 11.142], [1.441, 0.975, 10.103], [0.359, 4.674, 5.808], [9.672, 2.717, 11.118], [9.82, 3.483, 7.83], [9.118, 1.44, 12.028], [0.684, 6.24, 8.018], [6.847, 0.451, 11.876], [0.181, 1.954, 5.796], [3.672, 9.9, 8.099], [10.009, 7.745, 10.154], [10.15, 7.222, 5.819], [4.848, 3.702, 9.754], [7.643, 7.976, 5.897], [10.267, 6.3, 9.37], [6.54, 6.491, 7.695], [8.519, 3.264, 5.527], [4.963, -0.036, 10.234], [1.049, 8.63, 12.158], [5.299, 6.483, 8.707], [2.772, 0.63, 7.498], [4.66, 1.668, 12.374], [8.348, 0.038, 11.504], [7.267, 3.893, 7.749], [9.726, 9.904, 8.968], [3.712, 3.024, 12.477], [4.418, 3.445, 8.198], [9.18, 8.419, 6.324], [9.658, 9.838, 5.648], [4.358, 3.107, 6.628], [4.987, 6.878, 5.616], [2.139, 1.494, 8.726], [0.185, 5.353, 12.131], [1.559, 10.446, 6.656], [6.627, 2.906, 14.729], [0.732, 6.16, 6.388], [6.57, 6.749, 6.107], [5.234, 7.982, 9.326], [3.713, 6.039, 6.279], [9.44, 8.628, 7.943], [3.912, 6.239, 7.883], [5.848, 2.461, 10.198], [4.215, 9.236, 9.496], [4.498, 4.051, 13.518], [8.556, 4.02, 8.704], [9.779, 0.637, 7.892], [5.556, 5.238, 15.607], [9.742, 6.659, 12.472], [2.232, 6.563, 5.886], [0.543, 2.253, 10.485], [5.467, 5.234, 9.76], [9.01, 1.238, 15.577], [8.535, 3.133, 10.055], [10.09, 8.086, 11.779], [7.074, 5.351, 5.456], [8.817, 5.601, 9.027], [9.796, 3.912, 12.21], [9.993, 3.36, 6.219], [0.512, 5.418, 10.52], [2.297, 0.434, 11.353], [3.708, 4.437, 5.931], [0.583, 10.114, 9.787], [3.584, 1.677, 6.539], [1.44, 5.332, 13.079], [7.146, 3.866, 6.125], [3.71, 3.652, 10.934], [3.003, 8.662, 10.396], [8.47, 10.296, 9.917], [2.496, 9.342, 11.814], [5.812, 2.971, 5.894], [7.052, 1.687, 18.495], [1.912, 5.702, 24.337], [8.915, 5.702, 24.33], [5.414, 9.583, 22.86], [7.164, 1.748, 23.96], [8.914, 9.585, 22.861], [7.164, 3.218, 22.567], [10.666, 5.747, 22.374], [10.663, 1.747, 23.967], [5.352, 1.63, 20.575], [5.348, 8.838, 18.407], [9.097, 4.698, 20.633], [10.775, 0.39, 16.388], [7.165, 5.746, 22.374], [10.665, 3.219, 22.576], [3.516, 5.684, 20.285], [5.723, -0.619, 16.671], [5.281, 6.846, 19.57], [7.087, 0.473, 20.273], [8.915, 4.333, 22.857], [8.91, 2.895, 24.387], [2.026, 4.372, 20.827], [1.914, 4.335, 22.863], [5.468, 5.956, 17.482], [5.364, 4.532, 20.784], [8.816, -0.503, 20.853], [10.928, 3.091, 20.283], [3.506, 0.602, 20.184], [3.684, -0.706, 18.654], [1.484, 2.116, 16.112], [3.661, 0.499, 22.377], [3.663, 8.471, 22.576], [10.708, 0.015, 20.168], [1.999, -0.778, 20.811], [8.314, 7.244, 20.244], [1.912, 9.585, 22.863], [7.166, 0.496, 22.377], [7.059, 5.742, 20.287], [3.66, 5.75, 22.379], [8.976, 9.223, 12.196], [5.414, 4.334, 22.858], [6.77, 4.707, 18.562], [5.416, 5.7, 24.333], [7.03, 7.214, 17.587], [10.663, 8.47, 22.571], [5.415, 2.893, 24.385], [5.502, -0.838, 20.578], [7.165, 8.468, 22.57], [2.581, 3.366, 17.404], [9.27, 9.409, 16.934], [7.304, 9.572, 18.754], [1.913, 0.453, 24.338], [11.274, 0.207, 18.231], [10.397, 6.623, 20.302], [3.664, 1.747, 23.963], [9.732, 3.935, 14.906], [8.912, 8.144, 24.388], [1.911, 8.145, 24.388], [10.387, 8.515, 19.539], [9.541, 1.782, 19.864], [8.704, 8.067, 18.328], [3.663, 6.998, 23.964], [5.415, 8.142, 24.387], [1.914, 2.896, 24.39], [4.33, 7.5, 17.089], [8.914, 0.453, 24.336], [3.57, 2.054, 18.612], [5.413, 0.451, 24.332], [3.664, 3.22, 22.574], [10.663, 0.498, 22.38], [7.164, 6.996, 23.96], [10.663, 6.997, 23.96], [7.52, 0.286, 16.96], [9.044, 3.93, 17.45], [5.424, 3.002, 19.07], [1.446, 9.697, 15.504], [2.268, 4.862, 16.02], [2.333, 2.611, 13.115], [3.513, 9.13, 12.998], [11.439, 3.676, 18.472], [3.777, 0.369, 15.148], [1.926, 6.788, 19.995], [8.547, 2.574, 14.081], [1.761, 8.036, 17.645], [3.491, 6.745, 14.322], [4.32, 2.948, 16.051], [3.916, 4.779, 18.422], [1.687, 1.638, 20.452], [9.909, 6.354, 18.354], [1.254, 3.732, 14.601]]}, "run_times": ["melt and quench of 2 cells with the learned potential PET-MAD, 64 runs (162 atoms): 2,057 to 6,083 s each on 4 vCPUs (AMD EPYC, Intel Xeon).", "r²SCAN relaxation in VASP, 128 runs (162 atoms): 1,213 to 7,098 s each on 16 vCPUs (AMD EPYC, Intel Xeon).", "HSE06 single point in VASP, 4 runs (162 atoms): 1,849 to 2,240 s each on 16 vCPUs (AMD EPYC, Intel Xeon)."]}